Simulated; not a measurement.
{"formula": "NaTa3O8", "space_group": "Ibam", "property": "point defect", "of": {"defect": "Cl on O's site", "site": ["O", "8j", 0.0112, 0.8272, 0]}, "method": {"name": "r²SCAN supercell at one k-point, searched from several starting structures in PBEsol, corrected for its size, and set against HSE06's band edges", "program": "VASP 6.6.1, with our DFT code for the band edges and the permittivity, and pydefect 0.10.1 for the correction"}, "notes": ["Charges from +1 to −1 were calculated, in a supercell of 96 atoms whose images lie 10.1 Å apart. There, at one mean-value k-point, away from Γ, VASP relaxed twelve defect structures with PBEsol, and then, with r²SCAN, the best at each charge that the defect held. A relaxation stops, often at its first step in the second functional, once it is predicted to gain under 4 meV more in the first or 8 meV in the second, and that gain is counted. One that runs out of steps may have up to 50 meV left. The size correction (after Kumagai and Oba) uses a static permittivity of 22 to 74 by axis. Of three sites it is on the one that is lowest at a charge of +1, by 1.10 and 2.11 eV in PBEsol. Its other charges were started only there, and on another site its levels may differ.", "Only the nearest neighbours are listed, so longer bonds may be left out. In such a compound of Ta, HSE06's gap may be too wide as well as too narrow, and the levels' depths err with it. The edges' error also passes into the formation energies of charged states, and of those with a shallow or localised carrier.", "The remaining notes are on the crystal's structure and ground state.", "A real form can lie above another if it is made at high pressure or temperature. DFT can also misrank two forms, as r²SCAN puts rutile above anatase, and hcp Co above bcc.", "In a wide-gap oxide of Ti, V, Nb, Ta, Mo or W, the gap in r²SCAN is typically 0 to 15% below the measured edge of absorption, by our tests."], "caution": "Some of these results are doubtful; see the notes after them.", "structure": {"cell": {"a": 7.244, "b": 10.411, "c": 7.024}, "sites": [["Na", "4a", 0, 0, 0.25], ["Ta", "4b", 0.5, 0, 0.25], ["Ta", "8j", 0.2395, 0.2628, 0], ["O", "8j", 0.0112, 0.8272, 0], ["O", "8j", 0.115, 0.4298, 0], ["O", "16k", 0.1947, 0.358, 0.2968]], "relaxed_in": "r²SCAN", "starting_structure": "a measured one from the Crystallography Open Database"}, "values": {"host_band_gap_eV": 4.23, "stable_charges": [1, 0], "further_charges_may_be_stable": true, "transition_levels": [{"charges": "+1/0", "above_valence_band_eV": null, "below_conduction_band_eV": null}], "formation_energy_with_fermi_level_at_valence_band_top_eV": {"+1": -2.12, "0": null}, "formation_energy_with_fermi_level_in_mid_gap_eV": -0.01, "growth_for_these_energies": {"favours_the_defect": "most", "chemical_potentials_from_elements_at_0_K_eV": {"Cl": -2.41, "O": -4.06}, "in_equilibrium_with": ["the phases into which the crystal would decompose, in its place", "solid Ta₂O₅ (structure by analogy)", "solid Na₂Ta₄O₁₁ from the Materials Project", "solid NaCl from the Materials Project", "solid NaTa₄O₈ from the Materials Project"]}}, "ground_state": {"method": "r²SCAN", "program": "our DFT code", "energy_above_hull_meV_per_atom": 8, "magnetic_order": "none"}, "notes_on_the_results": {"notes": ["Aligned by the mean electrostatic potential, HSE06's valence-band top lies 0.71 eV below r²SCAN's, and its conduction-band bottom 0.33 eV above r²SCAN's, whose gap is 3.20 eV with the supercell's settings. These values leave out spin–orbit coupling, which hardly changes the ground state's gap. Unless it is said below, a deep level stays put while those edges move, so its depth changes by that edge's shift.", "The level (+1/0) isn't settled: at a charge of 0, the search for a trapped electron found only one that has at most a quarter of its orbital on any one atom, and whose depth this method can't give. Such a carrier can still be a small polaron that one atom shares with its neighbours. By r²SCAN or r²SCAN+rVV10, with the self-interaction taken out, most that we examined had over two thirds of their orbital on seven atoms. It isn't known whether the defect can turn negative.", "At a charge of +1, it has 2 Ta at 2.46 to 2.56 Å, 2 Na at 2.53 Å and 3 O at 2.82 to 2.92 Å, where O had 2 Ta at 1.93 to 2.04 Å, 2 Na at 2.52 Å and 3 O at 2.72 to 2.91 Å, and lies 0.5 Å off the site.", "These energies put the crystal 6 meV per atom above its competing phases of other formulas, which is within the functional's error, so it is taken as level with them, which narrows the chemical potentials' range or fixes them.", "At a charge of −1 the extra electrons spread widely from each of the search's usual starting structures that settled in PBEsol, whose conduction band lies too low. So four distorted starting structures were relaxed again at a k-point where that band lies 0.42 eV higher. None gave a settled structure with those electrons localised in the gap. A DX centre isn't ruled out.", "These further numbers aren't settled. At a charge of 0 the search for a trapped electron found one that is bound by 0.30 eV, but only 20% of it lies on its leading atom. The distortion that traps the electron costs 0.47 eV, so that its light would peak at 3.46 eV.", "These numbers aren't settled, and are only for information. With the Fermi level at the valence-band top, the formation energy came out at 2.10 eV or less at a charge of 0. A bound isn't a run's energy, but that of the next charge with a weakly bound carrier added.", "Cl₂ and O₂ are taken as no richer than at 1000 K and 1 bar, and all else is at 0 K. With the Fermi level less than 2.12 eV above the valence-band top its energy is below zero, so it would form until it had pushed the Fermi level back. The supercell's shape and volume were held, and the strain around this Cl reaches its images, so the formation energies may be too high or too low.", "The remaining notes are on the crystal's structure and ground state.", "The crystal lies 8 meV per atom above another structure of this formula, one built by analogy with a form of LiTa₃O₈, in space group C2/c."], "on_the_method": {"known_error": "Twenty donors' levels were 0.15 eV from measured ones on average, but the seven deeper than 0.1 eV were 0.4 off and the worst 1.4; formation energies were 0.5 eV off for Schottky and Frenkel pairs, nearly all in halides, and a like calculation of neutral oxygen vacancies was 0.8 eV off."}}, "run_times": {"this_property": ["Our DFT code, r²SCAN single point (24 atoms, 48 k-points): 17 s on 4 vCPUs (Intel Xeon Platinum 8488C).", "Our DFT code, HSE06 single point with band energies (24 atoms, 3×3×3 k-mesh, bands at 3 k-points): 69 s on 16 vCPUs (Intel Xeon).", "Our DFT code, r²SCAN single point with band energies (24 atoms, 4×4×4 k-mesh, bands at 4 k-points): 18 s on 4 vCPUs (Intel Xeon).", "Our DFT code, r²SCAN DFPT Γ-point phonons, permittivity and Born charges with their ground state (24 atoms, 48 k-points, further k-points of its own for the field's response): 2.7 min on 4 vCPUs (Intel Xeon 6975P-C).", "pydefect, finite-size charge corrections, 15 runs: 2 to 3 s each on 4 vCPUs (AMD EPYC), summing to 37 s.", "Its runs, timed or not, include those on the perfect crystal, and any on an element, but not those behind its hull of competing phases."]}}